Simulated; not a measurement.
{"reaction": "In(OEt)3 + NH3 → In(NH2)(OEt)2 + EtOH", "what": "Exchange of OEt in triethoxoindium with NH3, in the gas", "ligands": {"OEt": "ethoxo", "NH2": "amido"}, "about": "Each species is calculated as one uncharged molecule in vacuum, in its lowest form found, whatever its form in a real solid, liquid or vapour. Molecules are chosen to fill series, and some have never been made.", "series": ["Exchange of OEt in M(OEt)3 with NH3, in the gas", "Exchange of X in InX3 with NH3, in the gas", "Exchange of OEt in In(OEt)3 with a co-reactant, in the gas"], "method": {"program": "The DFT code, in Gaussian basis sets, with all electrons and scalar relativity (X2C).", "structures": "Shapes, conformers and spins were searched with the learned potential OrbMol-v2. The lowest few of each spin were then relaxed in PBE0-D3(BJ), which also gave the harmonic vibrations. That used x2c-TZVPPall on C and H, and the energies' basis on other atoms.", "energies": "Single points on those structures, each with a search for lower electronic states, in x2c-TZVPPall (quadruple zeta from K on) with added diffuse functions, and with no counterpoise correction. Open shells are unrestricted, and so is a singlet where that lowers it. Each species has the spin that is lowest in ωB97M-V, which is the main method. ωB97M(2) is a double hybrid.", "CCSD(T)": "On restricted Hartree–Fock orbitals, in x2c-TZVPPall, plus MP2's change on going to x2c-QZVPPall with added diffuse functions. Hf to Hg instead have cc-pwCVTZ-PP and cc-pwCVQZ-PP, with core potentials. The valence is correlated, with any shells just under it, and the rest is frozen. It isn't extrapolated to a complete basis.", "thermal_terms": "An ideal gas at 1 bar, of rigid rotors with PBE0-D3(BJ)'s unscaled harmonic vibrations. The entropy of modes under about 100 cm⁻¹ is damped by Grimme's formula. Only one conformer counts, so entropies and free energies of floppy molecules are rough. All the methods share these terms, and the spin–orbit shift.", "charges_and_bond_orders": "Intrinsic charges and spin populations come from the DFT code's own form of intrinsic atomic orbitals, and bond orders are Wiberg–Mayer indices in similar orbitals.", "spin_orbit_coupling": "Its shift is that of self-consistent two-component PBE0, in a triple-zeta basis with spin–orbit core potentials on heavy atoms. A light degenerate radical has its first-order lowering instead, and a free F, Cl or Br atom has its hydride's shift plus that lowering (an atom's from the DFT code's built-in PBE atom)."}, "check_against_measurements": "This reaction counts as unchecked, as the check had too few cases like it. On 30 measured exchange enthalpies (nearly all the mean, per ligand, of replacing all of a centre's halides, methyls or hydrides with HF or water), ωB97M-V is off by a mean of 5 kJ/mol (11%), and passes the marks that were set beforehand.", "check_of_the_search": "Of 139 random reactions that were searched again, with 2.5 times the effort and other random starts, 0 of 263 species and 2 of 32 saddles came out over 4 kJ/mol lower. The largest fall in a barrier was 41 kJ/mol (13%). The reaction enthalpies moved by a mean of 0.1 kJ/mol (0.04%). That leaves out 1 whose repeat hadn't ended.", "products_less_reactants": {"enthalpy_at_298_K_kJ_per_mol": {"ωB97M-V": 15.3, "PBE0-D3(BJ)": 14.8, "r²SCAN-D4": 21.9, "ωB97M(2)": 18.7, "CCSD(T)": 17.0}, "agreement": "The 5 values agree on its sign. They span 7 kJ/mol, or 47% of ωB97M-V's.", "its_parts_kJ_per_mol": {"ωB97M-V electronic energy": 16.0, "spin–orbit shift": -0.1, "PBE0-D3(BJ) zero-point energy": 2.5, "heating to 298 K": -3.2}, "PBE0-D3(BJ)_entropy_at_298_K_J_per_mol_K": 23, "ωB97M-V_Gibbs_energy_at_1_bar_kJ_per_mol": {"298 K": 8, "500 K": 1, "700 K": -7}, "D3(BJ)_dispersion's_part_of_PBE0's_value_kJ_per_mol": 1.8}, "barrier": {"path": "One step, in the reactant's spin, in which one molecule of the co-reactant binds to the centre, and passes a hydrogen to the leaving ligand's donor atom. No other mechanism was searched, and one may be faster. Any complex of the two reactants isn't calculated here. Where a Lewis acid meets a base such as NH3 or H2O, the barrier from their complex can be higher by 100 kJ/mol or more.", "search": "It's the lowest found in 48 tries with the learned potential OrbMol-v2, refined in PBE0-D3(BJ). Only the potential's own saddle, which lies close by, was followed downhill to both sides.", "check_against_measurements": "This kind of step is unchecked, as the check had no such case. A check on 9 measured activation energies (of β-hydride elimination from alkyls of B, Al and Ga, and of the decay of SiH4, Si2H6 and GeH4) missed its marks, as only 5 gave a saddle in PBE0. With ωB97M-V added for such saddles, 9 of the same cases give one, and ωB97M-V is off by a mean of 10 kJ/mol (6.3%), and most on Si2H6, whose saddle lies under its products. Its changes between like molecules are 83% off, and too few are clear for a verdict.", "notes": ["The saddle lies below the separate reactants, which first bind to each other.", "In enthalpy the saddle lies below the separate products, so parting those takes more than this barrier."], "from_the_separate_reactants_to_the_saddle_without_tunnelling": {"enthalpy_at_298_K_kJ_per_mol": {"ωB97M-V": -41.7, "PBE0-D3(BJ)": -47.3, "r²SCAN-D4": -48.1, "ωB97M(2)": -37.9, "CCSD(T)": -39.2}, "agreement": "The 5 values agree on its sign. They span 10 kJ/mol, or 24% of ωB97M-V's.", "its_parts_kJ_per_mol": {"ωB97M-V electronic energy": -35.1, "spin–orbit shift": 0.1, "PBE0-D3(BJ) zero-point energy": -1.8, "heating to 298 K": -5.0}, "PBE0-D3(BJ)_entropy_at_298_K_J_per_mol_K": -162, "ωB97M-V_Gibbs_energy_at_1_bar_kJ_per_mol": {"298 K": 7, "500 K": 40, "700 K": 72}, "D3(BJ)_dispersion's_part_of_PBE0's_value_kJ_per_mol": -12.8}, "saddle_in_PBE0-D3(BJ)": {"imaginary_wavenumber_cm⁻¹": 1081, "breaking": [{"bond": "N–H", "length_Å": 1.324, "order": 0.42}, {"bond": "In–O", "length_Å": 2.178, "order": 0.4}], "forming": [{"bond": "O–H", "length_Å": 1.196, "order": 0.42}, {"bond": "In–N", "length_Å": 2.152, "order": 0.59}], "moving_hydrogen's_intrinsic_charge_e": 0.35, "centre's_intrinsic_charge_e": 1.29, "atoms_Å": "In 0.000 0.000 0.000; C -1.551 0.075 3.274; C -2.367 -0.504 2.143; O -1.980 0.055 0.904; H -1.650 1.162 3.299; H -0.496 -0.182 3.153; H -1.888 -0.322 4.234; H -3.431 -0.295 2.297; H -2.246 -1.595 2.122; C 1.195 2.730 1.379; C 1.547 2.523 -0.080; O 0.620 1.729 -0.769; H 0.196 3.160 1.475; H 1.212 1.779 1.926; H 1.909 3.395 1.870; H 1.578 3.496 -0.586; H 2.562 2.103 -0.152; C 3.164 -1.104 -0.152; C 2.499 -1.063 1.209; O 1.106 -1.203 1.152; H 4.251 -1.033 -0.065; H 2.831 -0.265 -0.775; H 2.919 -2.034 -0.669; H 2.786 -0.132 1.723; H 2.884 -1.886 1.824; N -1.489 -1.005 -1.185; H -2.112 -0.591 -0.093; H -1.768 -0.596 -2.066; H -1.382 -2.002 -1.315"}}, "rates": {"method": "Transition-state theory for this one path, with no tunnelling or recrossing, for a free precursor molecule in 100 Pa of the co-reactant. It's capped where the step or its reverse would outrun the collisions of hard spheres 5 Å across. Where the two bind by over about 90 kJ/mol, most of the precursor can be held as their complex, and reacts more slowly than this. It's the forward rate alone, in the high-pressure limit, so a small molecule at a reactor's pressure can be far slower, and a surface far faster. The rates aren't checked against measurements, and an error of 10 kJ/mol changes one 8-fold at 300 °C. The methods share their entropies, whose error can be tenfold too, and isn't in the spread.", "200 °C": {"log10_of_the_rate_per_s": {"ωB97M-V": 6.1, "PBE0-D3(BJ)": 6.6, "r²SCAN-D4": 5.8, "ωB97M(2)": 5.7, "CCSD(T)": 5.8}, "spread_across_methods_in_powers_of_ten": 0.9, "in_ωB97M-V": {"set_by": "the saddle", "ΔH_kJ_per_mol": -41, "log10_of_the_prefactor_of_exp(−ΔH/RT)_per_s": 1.5}}, "300 °C": {"log10_of_the_rate_per_s": {"ωB97M-V": 5.4, "PBE0-D3(BJ)": 5.9, "r²SCAN-D4": 5.9, "ωB97M(2)": 5.0, "CCSD(T)": 5.1}, "spread_across_methods_in_powers_of_ten": 0.9, "in_ωB97M-V": {"set_by": "the saddle", "ΔH_kJ_per_mol": -41, "log10_of_the_prefactor_of_exp(−ΔH/RT)_per_s": 1.7}}, "400 °C": {"log10_of_the_rate_per_s": {"ωB97M-V": 4.9, "PBE0-D3(BJ)": 5.3, "r²SCAN-D4": 5.4, "ωB97M(2)": 4.6, "CCSD(T)": 4.7}, "spread_across_methods_in_powers_of_ten": 0.8, "in_ωB97M-V": {"set_by": "the saddle", "ΔH_kJ_per_mol": -40, "log10_of_the_prefactor_of_exp(−ΔH/RT)_per_s": 1.8}}}, "species": [{"species": "In(OEt)3", "name": "triethoxoindium", "formula": "C6H15InO3", "spin": "singlet", "starts_relaxed": {"by the learned potential": 56, "by DFT, until clearly higher": 3}, "in_PBE0-D3(BJ)": {"bonds_to_the_centre": [{"ligand": "OEt", "count": 3, "distances_Å": {"In–O": 1.979}, "bond_order": 0.78, "relaxed_force_constant_N_per_m": 288, "ligand's_intrinsic_charge_e": -0.44}], "angles_degrees": {"O–In–O": [120]}, "centre's_charge_e": {"intrinsic": 1.32, "Bader": 1.82}, "dipole_moment_D": 0.14, "highest_filled_level_eV": -7.54, "orbital_gap_eV": 5.98, "zero_point_energy_kJ_per_mol": 549.7, "entropy_at_298_K_J_per_mol_K": 520, "strongest_harmonic_infrared_bands_[cm⁻¹,km/mol]": [[553, 148], [1101, 196], [1133, 453], [2995, 241], [3103, 91]], "atoms_Å": "In 0.000 0.000 0.000; C -1.530 -0.764 2.844; C -2.329 -0.960 1.574; O -1.907 -0.133 0.514; H -1.575 0.279 3.167; H -0.482 -1.043 2.693; H -1.920 -1.387 3.653; H -3.381 -0.716 1.759; H -2.294 -2.017 1.279; C -1.462 1.303 -2.685; C -0.367 2.125 -2.042; O 0.571 1.347 -1.333; H -1.035 0.556 -3.358; H -2.065 0.793 -1.926; H -2.137 1.936 -3.265; H 0.196 2.661 -2.815; H -0.814 2.885 -1.388; C 3.275 0.233 0.635; C 2.697 -1.155 0.462; O 1.329 -1.235 0.790; H 4.345 0.241 0.417; H 3.133 0.580 1.661; H 2.796 0.943 -0.048; H 3.216 -1.857 1.125; H 2.873 -1.501 -0.566"}}, {"species": "NH3", "name": "ammonia", "formula": "H3N", "smiles": "N", "spin": "singlet"}, {"species": "In(NH2)(OEt)2", "name": "amidodiethoxoindium", "formula": "C4H12InNO2", "spin": "singlet", "starts_relaxed": {"by the learned potential": 56, "by DFT, until clearly higher": 3}, "in_PBE0-D3(BJ)": {"bonds_to_the_centre": [{"ligand": "NH2", "count": 1, "distances_Å": {"In–N": 2.009}, "bond_order": 0.97, "relaxed_force_constant_N_per_m": 255, "ligand's_intrinsic_charge_e": -0.34}, {"ligand": "OEt", "count": 2, "distances_Å": {"In–O": 1.988}, "bond_order": 0.74, "relaxed_force_constant_N_per_m": 275, "ligand's_intrinsic_charge_e": -0.47}], "angles_degrees": {"N–In–O": [120], "O–In–O": [120]}, "centre's_charge_e": {"intrinsic": 1.27, "Bader": 1.75}, "dipole_moment_D": 1.0, "highest_filled_level_eV": -7.28, "orbital_gap_eV": 5.92, "zero_point_energy_kJ_per_mol": 432.4, "entropy_at_298_K_J_per_mol_K": 465, "strongest_harmonic_infrared_bands_[cm⁻¹,km/mol]": [[462, 122], [531, 97], [1150, 229], [2980, 139], [3096, 99]], "atoms_Å": "In 0.000 0.000 0.000; N -0.157 1.893 -0.654; H -0.867 2.446 -0.196; H 0.706 2.418 -0.666; C -1.732 -2.868 -0.587; C -1.723 -2.291 0.813; O -1.569 -0.896 0.830; H -0.772 -2.692 -1.088; H -1.896 -3.948 -0.570; H -2.520 -2.408 -1.185; H -0.945 -2.789 1.410; H -2.679 -2.513 1.303; C 2.006 -2.041 1.838; C 1.967 -2.215 0.334; O 1.666 -1.027 -0.349; H 2.284 -2.972 2.339; H 1.022 -1.745 2.222; H 2.729 -1.271 2.115; H 1.259 -3.016 0.077; H 2.952 -2.547 -0.019"}}, {"species": "EtOH", "name": "ethanol", "formula": "C2H6O", "smiles": "CCO", "spin": "singlet"}], "run_times": ["search over shapes, conformers and spins, with the learned potential OrbMol-v2, 4 runs (4 to 25 atoms): 11 to 243 s each on 4 vCPUs (AMD EPYC).", "PBE0-D3(BJ) relaxations and vibrations, in the DFT code (25 atoms): 238 s on 16 vCPUs (AMD EPYC).", "single points in four functionals, with PBE0's charges and bond orders, in the DFT code, 2 runs (25 to 29 atoms): 125 to 193 s each on 16 vCPUs (AMD EPYC).", "PBE0-D3(BJ) relaxations and vibrations, in the DFT code, 2 runs (4 to 9 atoms): 7 to 13 s each on 4 vCPUs (AMD EPYC).", "single points in four functionals, with PBE0's charges and bond orders, in the DFT code, 2 runs (4 to 9 atoms): 15 to 28 s each on 4 vCPUs (AMD EPYC).", "PBE0-D3(BJ) relaxations and vibrations, in the DFT code (20 atoms): 402 s on 8 vCPUs (AMD EPYC).", "single points in four functionals, with PBE0's charges and bond orders, in the DFT code (20 atoms): 120 s on 8 vCPUs (AMD EPYC).", "PBE0 single points without and with spin–orbit coupling, in the DFT code, 3 runs (20 to 29 atoms): 17 to 28 s each on 8 vCPUs (AMD EPYC).", "CCSD(T) in a triple-zeta basis, and MP2 in a quadruple-zeta one, in the DFT code, 2 runs (25 to 29 atoms): 28 to 47 s each on one H200.", "PBE0 single points without and with spin–orbit coupling, in the DFT code, 2 runs (4 to 9 atoms): 3 to 4 s each on 4 vCPUs (AMD EPYC).", "CCSD(T) in a triple-zeta basis, and MP2 in a quadruple-zeta one, in the DFT code (4 atoms): 3 s on 4 vCPUs (AMD EPYC).", "CCSD(T) in a triple-zeta basis, and MP2 in a quadruple-zeta one, in the DFT code (20 atoms): 246 s on 32 vCPUs (AMD EPYC).", "CCSD(T) in a triple-zeta basis, and MP2 in a quadruple-zeta one, in the DFT code (9 atoms): 7 s on 8 vCPUs (AMD EPYC).", "search for the saddle point, with the learned potential OrbMol-v2 (29 atoms): 941 s on 4 vCPUs (AMD EPYC).", "PBE0-D3(BJ) saddle search and vibrations, in the DFT code (29 atoms): 198 s on 16 vCPUs (AMD EPYC)."]}